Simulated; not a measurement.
{"formula": "Rb3LiCr2O8", "space_group": "P-3m1", "property": "Bader charges", "method": {"name": "r²SCAN, with Bader's analysis of the density", "program": "our DFT code", "known_error": "In our tests on over 100 crystals, our DFT code's and VASP's mean charges of an element differed by 0.01 e in the median, and by about 0.3 e at most, in perchlorates, where our DFT code's match a calculation with all the electrons."}, "notes": ["Sites are numbered by element in the order of the structure's list, and are given only where an element's atoms differ by 0.05 e or more.", "A Bader charge is not an oxidation state: in a salt it's usually smaller, and in an alloy it also counts how the atoms share the space.", "Our own script averages the atoms' charges, and gives any maximum of the density on a bond between two like atoms of a non-metal or metalloid to those atoms.", "The remaining notes are on the crystal's structure and ground state.", "In a chromate or an alkali metal's vanadate, the gap in r²SCAN can be too wide, as four were by 15 to 23% in our tests."], "values": {"mean_charges_e": {"Rb": 0.88, "Li": 0.93, "Cr": 2.16, "O": -0.99}, "charges_of_unlike_sites_e": {"O1": -0.92, "O2": -1.01}, "mean_basin_volumes_Å3": {"Rb": 24.0, "Li": 3.7, "Cr": 7.0, "O": 17.1}}, "structure": {"cell": {"a": 5.836, "c": 7.677}, "sites": [["Rb", "1a", 0, 0, 0], ["Rb", "2d", "1/3", "2/3", 0.3271], ["Li", "1b", 0, 0, 0.5], ["Cr", "2d", "1/3", "2/3", 0.7541], ["O", "2d", "1/3", "2/3", 0.9654], ["O", "6i", 0.18, 0.82, 0.6799]], "relaxed_in": "r²SCAN", "starting_structure": "a calculated one from the Alexandria database"}, "ground_state": {"method": "r²SCAN", "program": "our DFT code", "energy_above_hull_meV_per_atom": 24, "magnetic_order": "none"}, "run_times": {"this_property": ["Our DFT code, r²SCAN single point with Bader charges (14 atoms, 240 k-points): 38 s on 4 vCPUs (Intel Xeon)."]}}